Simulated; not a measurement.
{"formula": "Ag2S2O7", "space_group": "C2/m", "property": "band gap", "method": {"name": "HSE06, without phonons or spin–orbit coupling, but for the values that name the coupling", "program": "dft", "known_error": "In our tests on crystals other than halides to which it gave 4 to 6 eV, HSE06 missed 14 measured band gaps by 0.4 eV on average, nearly always too narrow, and 28 edges of absorption by as much, either way."}, "notes": ["Coordinates of k are in the reciprocal axes of the conventional cell."], "caution": "The crystal's structure or ground state is in some doubt; see the notes after the results.", "structure": {"cell": {"a": 7.019, "b": 9.334, "c": 4.738, "beta": 100.05}, "sites": [["Ag", "4g", 0, 0.3024, 0], ["S", "4i", 0.213, 0, 0.4194], ["O", "2c", 0, 0, 0.5], ["O", "4i", 0.3428, 0, 0.6938], ["O", "8j", 0.221, 0.1308, 0.256]], "relaxed_in": "r²SCAN", "starting_structure": "a calculated one from the Alexandria database"}, "values": {"band_gap_eV": 4.08, "gap_type": "indirect", "valence_top_at": "zone-boundary point k = (0, 0, 0.5)", "conduction_bottom_at": "Γ", "least_direct_gap_eV": 4.65, "least_direct_gap_at": "Γ", "band_gap_with_spin_orbit_eV": 4.05}, "ground_state": {"method": "r²SCAN", "program": "dft", "energy_above_hull_meV_per_atom": 60, "band_gap_eV": 2.63, "magnetic_order": "none"}, "notes_on_the_results": {"notes": ["The gap with spin–orbit coupling is HSE06's, less the 0.03 eV that the coupling takes from the gap in r²SCAN on this structure.", "The remaining notes are on the crystal's structure and ground state.", "The crystal lies 60 meV per atom above another structure of this formula, one from the Materials Project in space group P-1."]}, "run_times": {"this_property": ["HSE06 single point with band energies (11 atoms, 75 k-points, bands at 6 k-points): 16 s on 16 vCPUs (AMD EPYC).", "r²SCAN+SOC single point with band energies (11 atoms, 75 k-points, with a search for the band edges over many further k-points): 9 s on 16 vCPUs (AMD EPYC).", "Together these used 6.7 vCPU-minutes.", "Of these, the runs added for a study of the band edges with spin–orbit coupling (methods run: r²SCAN+SOC) used 2.4 vCPU-minutes.", "A calculation may also rest on runs that weren't added for it."]}}